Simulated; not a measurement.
{"formula": "Y2ZrIn", "space_group": "P4/mmm", "property": "magnetic moments under pressure", "method": {"name": "r²SCAN, from cells of slightly less and more volume with the shape and atoms relaxed, at 0 K", "program": "dft", "known_error": "In our tests of r²SCAN on three strongly magnetic metals, the net moment's fall with pressure was within 12% of the measured one in two of them, but three times too small in YFe₂, and in 29 crystals whose d ln m/d ln V was 1 or more, another meta-GGA found no magnetic order in half, and typically differed by a factor of two in the rest."}, "caution": "The crystal's structure or ground state is in some doubt; see the notes after the results.", "values": {"log_moment_slope_with_log_volume": 2.28, "hydrostatic_bulk_modulus_GPa": 60.7}, "structure": {"cell": {"a": 3.592, "c": 8.547}, "sites": [["Y", "2g", 0, 0, 0.26], ["Zr", "1c", 0.5, 0.5, 0], ["In", "1d", 0.5, 0.5, 0.5]], "relaxed_in": "r²SCAN", "starting_structure": "a calculated one from the Alexandria database"}, "ground_state": {"method": "r²SCAN", "program": "dft", "energy_above_hull_meV_per_atom": 128, "magnetic_order": "antiferromagnetic"}, "notes_on_the_results": {"notes": ["With 2% less and more volume (steps of 0.02 in ln V), and the shape and atoms relaxed, in the same magnetic order, the pressure changes by +1.26 and −1.17 GPa, which is a bulk modulus of 60.7 GPa. Each 1% of volume changes a by 0.37% and c by 0.26%.", "The integral of the spin density's size, which is 0.38 μB per atom, changes by −4.50% when squeezed and by +4.61% when stretched, so d ln m/d ln V is 2.28.", "The remaining notes are on the crystal's structure and ground state.", "Only some starts reach its moments, and DFT often gives such a metal moments that the real one lacks, so this one's may not be real."]}, "run_times": {"this_property": ["r²SCAN relaxation in a fixed cell, 7 runs (8 atoms, 384 k-points, spin-polarised): from 10 s to 26 s (both of those: 1 step) on 16 vCPUs (Intel Xeon), summing to 2.4 min."]}}